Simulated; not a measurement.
{"formula": "Co3Ge2Si", "space_group": "P1", "property": "band gap", "method": {"name": "HSE06, without phonons or spin–orbit coupling", "program": "dft", "known_error": "In our tests HSE06 closed several narrow gaps, of up to 0.3 eV, and an optical one of 0.75 eV. A zero can also be false where the real crystal has a lower symmetry."}, "notes": ["The remaining notes are on the crystal's structure and ground state.", "r²SCAN puts the magnetic metals Cr, Fe and Co too low in energy beside many of their compounds, so one that has been made can seem unstable, most of all where that element is among its competing phases."], "values": {"band_gap_eV": 0.0}, "structure": {"cell": {"a": 4.512, "b": 4.517, "c": 13.544, "alpha": 90.41, "beta": 90.2, "gamma": 90.21}, "sites": [["Co", "1a", 0, 0, 0], ["Co", "1a", 0.0009, 0.0015, 0.6627], ["Co", "1a", 0.2785, 0.5075, 0.0699], ["Co", "1a", 0.2855, 0.5025, 0.3997], ["Co", "1a", 0.283, 0.504, 0.7352], ["Co", "1a", 0.4968, 0.7867, 0.9035], ["Co", "1a", 0.499, 0.7852, 0.5683], ["Co", "1a", 0.5016, 0.7868, 0.2318], ["Co", "1a", 0.7739, 0.2745, 0.4909], ["Co", "1a", 0.7726, 0.2762, 0.8271], ["Co", "1a", 0.7797, 0.2755, 0.1604], ["Co", "1a", 1.0015, 0.9949, 0.3258], ["Ge", "1a", 0.2975, 0.2973, 0.2268], ["Ge", "1a", 0.2973, 0.2974, 0.8962], ["Ge", "1a", 0.2996, 0.2967, 0.5605], ["Ge", "1a", 0.7935, 0.4849, 0.0036], ["Ge", "1a", 0.7949, 0.4821, 0.6683], ["Ge", "1a", 0.7978, 0.4816, 0.3322], ["Ge", "1a", 0.9796, 0.8005, 0.4989], ["Ge", "1a", 0.9782, 0.8025, 0.8347], ["Si", "1a", 0.4794, 0.9794, 0.3924], ["Si", "1a", 0.4776, 0.9814, 0.728], ["Si", "1a", 0.4793, 0.978, 0.0639], ["Si", "1a", 0.9801, 0.8046, 0.166]], "relaxed_in": "r²SCAN", "starting_structure": "a calculated one from the Materials Project"}, "ground_state": {"method": "r²SCAN", "program": "dft", "energy_above_hull_meV_per_atom": 79, "band_gap_eV": 0.0, "magnetic_order": "none"}, "run_times": {"this_property": ["HSE06 single point with band energies (24 atoms, 50 k-points, bands at 7 k-points): 90 s on 16 vCPUs (AMD EPYC)."]}}